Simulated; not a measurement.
{"formula": "GaNbO4", "space_group": "C2/m", "property": "point defect", "of": {"defect": "F on O's site", "site": ["O", "4i", 0.1379, 0, 0.0162]}, "method": {"name": "HSE06 supercell at one k-point, with the atoms held where r²SCAN left them after a search in PBEsol, and corrected for its size", "program": "VASP 6.6.1, with our DFT code for the band gap and the permittivities, and pydefect 0.10.1 for the correction", "known_error": "Twenty donors' levels were 0.13 eV from measured ones on average, but the eight deeper than 0.1 eV were 0.3 off and the worst 1.2."}, "notes": ["Only the nearest neighbours are listed, so longer bonds may be left out.", "In such a compound of Nb, HSE06's gap may be too wide as well as too narrow, and the levels' depths err with it.", "The remaining notes are on the crystal's structure and ground state.", "In a wide-gap oxide of Ti, V, Nb, Ta, Mo or W, the gap in r²SCAN is typically 0 to 15% below the measured edge of absorption, by our tests."], "caution": "Some of these results are doubtful; see the notes after them.", "structure": {"cell": {"a": 12.491, "b": 3.795, "c": 6.622, "beta": 107.9}, "sites": [["Ga", "4i", 0.1976, 0, 0.316], ["Nb", "4i", 0.1035, 0, 0.7323], ["O", "4i", 0.0543, 0, 0.3649], ["O", "4i", 0.1379, 0, 0.0162], ["O", "4i", 0.259, 0, 0.6454], ["O", "4i", 0.3621, 0, 0.2979]], "relaxed_in": "r²SCAN", "starting_structure": "a measured one from the Crystallography Open Database"}, "values": {"host_band_gap_eV": 5.12, "stable_charges": [1, 0], "further_charges_may_be_stable": true, "transition_levels": [{"charges": "+1/0", "above_valence_band_eV": 4.0, "below_conduction_band_eV": 1.12}]}, "ground_state": {"method": "r²SCAN", "program": "our DFT code", "energy_above_hull_meV_per_atom": 0, "magnetic_order": "none"}, "notes_on_the_results": {"notes": ["Charges from +1 to −1 were calculated, in a supercell of 72 atoms whose images lie 9.5 Å apart. There, at one mean-value k-point, away from Γ, VASP relaxed ten defect structures with PBEsol, and then, with r²SCAN, the best at each charge that the defect held. A relaxation stops, often at its first step in the second functional, once it is predicted to gain under 4 meV more in the first or 8 meV in the second, and that gain is counted. One that runs out of steps may have up to 50 meV left. The size correction (after Kumagai and Oba) uses a static permittivity of 11.7 to 18.9 by axis. Of three sites it is on the one that is lowest at a charge of +1, by 0.08 and 0.38 eV in PBEsol. Its other charges were started only there, and on another site its levels may differ. Of the four sites that O has, only three were calculated.", "VASP then ran HSE06 on two of the defect's structures and on the perfect cell, with the atoms held. Those are the states that were stable in r²SCAN or might become so, and the hybrid hasn't tested any other charge. The valence-band top is the perfect cell's highest level, moved by r²SCAN's step from its k-point to the true top, and the gap of 5.1 eV is HSE06's by our DFT code.", "As the Fermi level rises through the gap, the defect's charge goes from +1 to 0. (+1/0) lies 4.00 eV above the valence-band top and 1.12 eV below the conduction-band bottom. No negative state was found to be stable in the gap.", "Counting from the valence-band top, the study from r²SCAN's energies, in the same gap, has (+1/0) at 4.09 eV.", "At a charge of +1, it has 1 Ga at 1.96 Å and 1 Nb at 2.00 Å, where O had 1 Nb at 1.80 Å and 1 Ga at 1.89 Å. At a charge of 0, with one unpaired electron and 77% of the atoms' spin on one Nb, it has 1 Ga at 1.92 Å and 1 Nb at 2.06 Å, where O had 1 Nb at 1.80 Å and 1 Ga at 1.89 Å.", "At a charge of +1, HSE06 leaves a force of 0.8 eV/Å, net of any in the perfect cell, on an atom, so that state might gain up to some tenths of an eV by relaxing.", "At a charge of −1 the extra electrons spread widely from each of the search's usual starting structures that settled in PBEsol, whose conduction band lies too low. A DX centre isn't ruled out.", "The remaining notes are on the crystal's structure and ground state.", "The crystal's relaxation began in space group C2 with 12 atoms in the primitive cell, and ended within 0.03 Å of the higher symmetry of space group C2/m."]}, "run_times": {"this_property": ["Our DFT code, r²SCAN single point (12 atoms, 72 k-points): 6 s on 4 vCPUs (AMD EPYC).", "Our DFT code, HSE06 single point with band energies (12 atoms, 36 k-points, bands at 6 k-points): 44 s on 16 vCPUs (AMD EPYC).", "Our DFT code, r²SCAN single point with band energies (12 atoms, 135 k-points, bands at 4 k-points): 9 s on 4 vCPUs (AMD EPYC).", "Our DFT code, r²SCAN DFPT Γ-point phonons, permittivity and Born charges with their ground state (12 atoms, 72 k-points, further k-points of its own for the field's response): 23 s on 16 vCPUs (AMD EPYC).", "pydefect, finite-size charge corrections, 11 runs: 2 to 3 s each on 4 vCPUs (AMD EPYC), summing to 27 s.", "Its runs, timed or not, include those on the perfect crystal, and the semilocal search for the defect's structures."]}}